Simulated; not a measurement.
{"property": "capture of carriers at a defect's level", "host": "α-quartz SiO₂", "formula": "SiO2", "space_group": "P3_221", "defect": "Al on a site of Si next to C on a site of O", "symbol": "Al_Si–C_O", "level": "(-2/-3)", "method": "Every value is calculated by DFT, and not measured, in our plane-wave PAW DFT code. Each is under its method's name: the screened hybrid HSE06; DD-r²SCAN, which is r²SCAN with a share of 1/ε∞ = 0.417 of unscreened exact exchange; the middle-range hybrid HISS; or plain r²SCAN, whose gap is too narrow. The cell has 144 sites, on r²SCAN's lattice, with one mean-value k-point and smooth cutoffs centred on 510 eV (HSE06 and HISS) and 540 eV (DD-r²SCAN and r²SCAN). Each charge's start came from a search of many sites, shapes and spins in r²SCAN and HSE06, on an earlier build. HSE06 relaxed those starts. To find two states that a downhill path joins, one charge's structure is then given the other charge and relaxed. Each method relaxed both states at those spins, and followed each along the line through the minima, with closed shells kept unpolarised. Lower electronic states were searched for at both minima's structures, and not at the other points. The points take a looser SCF tolerance than the default, which moved a test's energy by under 0.2 meV. Where the carrier leaves its orbital on the defect, the difference of the two curves is extended as a straight line. Levels have Kumagai and Oba's correction (Phys. Rev. B 89, 195205), and count from that method's own band edges. The ions beyond the cell are added, as a second vibration that a point charge displaces, to the relaxation energies, Huang–Rhys factors, light, barriers and cross-sections. Cross-sections follow Alkauskas, Yan and Van de Walle (Phys. Rev. B 90, 075202), on each method's anharmonic curves. All take HSE06's electron–phonon coupling with the bands within 26 meV of the edge, uncorrected for the cell's charge, and a point charge's Sommerfeld factor at HSE06's harmonic mean mass. That analysis is by our own code. There is no spin–orbit coupling, dispersion term, vibrational entropy or narrowing of the gap by vibrations.", "lab_check": {"result": "This kind missed most of the marks that were set before it was compared with measurements. Only its levels passed. The figures are HSE06's, mostly for Si, Ge and GaN, and no gate oxide or silicon nitride was checked.", "levels": "Passed in HSE06 and DD-r²SCAN, and missed in the other two. 55 of 57 were found, and missed by 0.13 eV on average (10% of the gap), and by up to 0.67. DD-r²SCAN's missed by 0.13, HISS's by 0.18 and r²SCAN's by 0.28. Differences within a host missed by 0.14 eV, which is 90% of their mean size, though those over 0.2 eV had the right sign in 93% of pairs. The only three in oxides (Ga₂O₃ and ZnO) were all about 0.4 eV too shallow (34 to 71% of their depth). HSE06's gaps of GaN and AlN are 8% too narrow, and the other hybrids' 5 to 16% too wide. Oxides' gaps may be further off.", "relaxation_energies": "Missed. 20 were too large by 0.17 eV on average (53% of the measured mean), as an offset and not a factor, and the other hybrids' were larger still. In GaN about 0.07 eV of that comes from how the measured ones are defined. Changes within a host were good to 28%, and those over 0.1 eV had the right sign in 96% of pairs. Ten phonon energies were 37% too low, largely as they leave out the ions beyond the cell.", "light": "Missed. All 16 energies were too low, by 0.45 eV on average (17%; DD-r²SCAN's missed by 12% and HISS's by 11%) and by up to 1.3 in ZnO, though changes over 0.2 eV within a host all had the right sign. Ten widths in GaN were within 11% on average, but their order was unreliable.", "cross_sections": "Missed badly. 30 of 44 got a value. The 16 that release under three times their relaxation energy were off by a median factor of 10, and by up to 10⁵. The other 14 were off by a median factor of about 6,000, and by up to 10¹⁰ or more, nearly all too low, as were all 7 at attractive centres.", "barriers": "Missed. The cross-sections' own had a value for only 11, which missed by 0.02 eV on average, or as much as their size. Of the 16 classical barriers on the curves, 8 were under 0.1 eV, and the rest were 0.12 to 2.3 eV. So a high barrier or a small cross-section here doesn't show that the real capture is slow."}, "known_error": "A random sample, of 69 levels of 25 defects, was repeated in HSE06 in a cell about twice as large, at one k-point. In gaps over 2 eV the levels moved by 0.3% of the gap on average, the relaxation energies by 1.5% of their mean and the barriers by 5% of theirs. In narrower gaps those were 1.3%, 7% and 27%, the last mostly in a few cases. Cross-sections typically moved under twofold, but at worst by over 10⁵ (in Ge). By the later, fuller set of those repeats, about one in nine distances between the minima, and one in seven Huang–Rhys factors, moved by 10% or more. Searching 26 crossings in all coordinates changed their barriers by about 20% of their mean, and lowered 5 by over 0.1 eV. In a small cell, VASP's HSE06 repeated 172 sums of the two relaxation energies to 0.3% of their mean in the wider gaps, and to 0.5% in the narrower. In one more it ended in another electronic state, and was 55% higher. A barrier that rests on an extended curve is rough. Searching 61 defects again, with three times the random moves, found a lower state at 7 of their 183 stable charges (4%).", "definitions": "Q is the mass-weighted distance along the straight line from the higher charge's minimum (x = 0) to the lower's (x = 1). A charge's relaxation energy is its energy at the other's structure above its own minimum. Its phonon energy is from the cell's curvature along Q about that minimum, and its Huang–Rhys factor counts the phonons in its relaxation. A barrier on the curves is the least classical energy at which the two states meet, with the carrier at its band's edge. Tunnelling or a crossing off the line can make a real activation energy far lower, and a repulsive centre's field adds to it. Marcus's is (released − λ)²/4λ, for the mean relaxation energy λ, where the two are within twofold. A capture is inverted if it releases more than the final charge's relaxation energy. Light's energies are vertical ones, between the level and that band's edge. They're given where they lie in the gap and both charges keep the carrier on the defect, and don't show that it glows. A width is at half height, for a Gaussian. It takes one vibration along the line for all those in the cell, and so is narrower than they would give wherever soft and stiff ones both take part. A cross-section is for direct capture by many phonons alone, into one final structure, and is the coefficient over √(3kT/m), with the density-of-states mass. It leaves out capture through excited or hydrogen-like states, other vibrations, Auger capture and light, so a real one can be far larger. The carrier is taken to be in its band, though many oxides trap holes by themselves. A host's atom between the sites, with an empty site beside it, has sometimes just swung aside by about 1 Å, with its bonds whole. A small v is a vacancy.", "notes_with_values_in_HSE06_unless_they_name_another_method": ["Some of these results are doubtful; see the notes after them."], "band_gap_eV": {"HSE06": 7.82, "DD-r²SCAN": 10.58, "HISS": 8.97, "r²SCAN": 6.61}, "level_above_valence_band_eV": {"HSE06": 6.59, "DD-r²SCAN": 8.56, "HISS": 7.47, "r²SCAN": 5.73}, "distance_between_the_minima_u½Å": {"HSE06": 2.41, "DD-r²SCAN": 2.5, "HISS": 2.51, "r²SCAN": 2.34}, "longest_move_of_an_atom_Å": {"HSE06": 0.23, "DD-r²SCAN": 0.23, "HISS": 0.24, "r²SCAN": 0.21}, "part_of_each_relaxation_energy_from_ions_beyond_the_cell_eV": 0.33, "states": [{"charge": -2, "net_spin_μB": 1, "structure_in_HSE06": "One Si lies between the sites, with 3 O at 1.62 to 1.63 Å and 1 C at 1.84 Å. One Al lies on a 4-fold site of Si, with 3 O at 1.72 to 1.74 Å and 1 C at 1.96 Å. One C lies 0.50 Å from a 2-fold site of O, with 2 Si at 1.79 to 1.84 Å and 1 Al at 1.96 Å. A 4-fold site of Si is empty, 1.27 Å from the Si, 4.40 Å from the Al and 3.11 Å from the C.", "relaxation_energy_eV": {"HSE06": 1.18, "DD-r²SCAN": 1.24, "HISS": 1.24, "r²SCAN": 1.14}, "phonon_energy_meV": {"HSE06": 34, "DD-r²SCAN": 34, "HISS": 34, "r²SCAN": 34}, "Huang_Rhys_factor": {"HSE06": 28.0, "DD-r²SCAN": 30.0, "HISS": 30.0, "r²SCAN": 26.0}}, {"charge": -3, "net_spin_μB": 0, "structure_in_HSE06": "One Si lies between the sites, with 3 O at 1.65 to 1.66 Å and 1 C at 1.74 Å. One Al lies on a 4-fold site of Si, with 3 O at 1.75 to 1.77 Å and 1 C at 1.88 Å. One C lies 0.50 Å from a 2-fold site of O, with 2 Si at 1.72 to 1.74 Å and 1 Al at 1.88 Å. A 4-fold site of Si is empty, 1.37 Å from the Si, 4.33 Å from the Al and 3.12 Å from the C.", "relaxation_energy_eV": {"HSE06": 1.22, "DD-r²SCAN": 1.27, "HISS": 1.26, "r²SCAN": 1.19}, "phonon_energy_meV": {"HSE06": 37, "DD-r²SCAN": 37, "HISS": 37, "r²SCAN": 38}, "Huang_Rhys_factor": {"HSE06": 26.0, "DD-r²SCAN": 28.0, "HISS": 28.0, "r²SCAN": 25.0}}], "electron_capture": {"reaction": "Al_Si–C_O(-2) + e⁻ → Al_Si–C_O(-3)", "centre": "repulsive", "energy_released_eV": {"HSE06": 1.24, "DD-r²SCAN": 2.03, "HISS": 1.5, "r²SCAN": 0.87}, "barrier_on_the_curves_eV": {"HSE06": 0.0, "HISS": 0.01, "r²SCAN": 0.02}, "Marcus's_barrier_eV": {"HSE06": 0.0, "DD-r²SCAN": 0.12, "HISS": 0.01, "r²SCAN": 0.02}, "emitted_light_eV": {"DD-r²SCAN": 0.76, "HISS": 0.24}, "absorbed_light_that_frees_the_carrier_eV": {"HSE06": 2.42, "DD-r²SCAN": 3.26, "HISS": 2.74, "r²SCAN": 2.02}, "doubts_on_the_cross_section": "The coupling along the line is very weak, as it is where symmetry forbids it, so other vibrations, or a band just past the edge, may carry the capture. A point charge overstates the repulsion of so heavy or weakly screened a carrier.", "direct_multiphonon_cross_section_at_300_K_cm²": {"HSE06": "under 1e-24", "DD-r²SCAN": "under 1e-24", "HISS": "under 1e-24", "r²SCAN": "under 1e-24"}, "in_HSE06": {"coupling_eV_per_u½Å": 0.0009, "coupling_taken_at": "Al_Si–C_O(-3)", "Sommerfeld_factor_at_300_K": 1.3e-08}}, "hole_capture": {"reaction": "Al_Si–C_O(-3) + h⁺ → Al_Si–C_O(-2)", "centre": "attractive", "energy_released_eV": {"HSE06": 6.59, "DD-r²SCAN": 8.56, "HISS": 7.47, "r²SCAN": 5.73}, "barrier_rests_on_an_extended_curve_in": "HSE06, DD-r²SCAN, HISS and r²SCAN", "barrier_on_the_curves_eV": {"HSE06": "over 2.5", "DD-r²SCAN": "over 2.5", "HISS": "over 2.5", "r²SCAN": "over 2.5"}, "Marcus's_barrier_eV": {"HSE06": "over 2.5", "DD-r²SCAN": "over 2.5", "HISS": "over 2.5", "r²SCAN": "over 2.5"}, "emitted_light_eV": {"HSE06": 5.4, "DD-r²SCAN": 7.32, "HISS": 6.24, "r²SCAN": 4.59}, "its_width_at_0_K_eV": {"HSE06": 0.63, "DD-r²SCAN": 0.64, "HISS": 0.64, "r²SCAN": 0.61}, "absorbed_light_that_frees_the_carrier_eV": {"HSE06": 7.8, "DD-r²SCAN": 9.82, "HISS": 8.74}, "doubts_on_the_cross_section": "In HSE06 the capture releases over three times its relaxation energy, where one vibration gives far too little, and other routes usually take over. An attractive centre often captures much faster through its hydrogen-like states.", "direct_multiphonon_cross_section_at_300_K_cm²": {"HSE06": "under 1e-24", "DD-r²SCAN": "under 1e-24", "HISS": "under 1e-24", "r²SCAN": "under 1e-24"}, "in_HSE06": {"coupling_eV_per_u½Å": 0.0055, "coupling_taken_at": "Al_Si–C_O(-2)", "Sommerfeld_factor_at_300_K": 190.0}}, "agreement_between_methods": {"the_level_lies": {"in the gap's upper half": "HSE06, DD-r²SCAN, HISS and r²SCAN"}, "the_lower_barrier_on_the_curves_is": {"the electron's": "HSE06, DD-r²SCAN, HISS and r²SCAN"}, "the_electron's_capture_is": {"inverted": "HSE06, DD-r²SCAN and HISS", "not inverted": "r²SCAN"}, "the_hole's_capture_is": {"inverted": "HSE06, DD-r²SCAN, HISS and r²SCAN"}, "range_of_λ_among_the_hybrids_as_percent_of_its_mean": 4}, "atoms_in_HSE06": {"orbital_that_takes_the_carrier": "By Löwdin's projections at x = 0.5 and one k-point, which can make like atoms differ, it has 73% on C1 (mostly p) and 5% on Si2 (mostly p), and 0% on the half of the atoms that is furthest from the defect.", "bonds_and_near_distances_that_change_most_Å_from_-2_to_-3": ["Si1–C1 1.840 → 1.744", "Al1–C1 1.955 → 1.881", "Si2–C1 1.790 → 1.718", "O2–Si1 1.627 → 1.665", "Si2–O8 1.639 → 1.675", "Si1–O1 1.615 → 1.646"], "columns": "atom | place at x = 0, in Å from the defect's middle | move to x = 1, in Å | moments at x = 0 and 1, in μB | Bader charges likewise", "nearest_atoms": ["Al1 | -0.02 1.22 -1.98 | -0.05 -0.05 0.07 | 0.05 0.00 | 2.54 2.53", "C1 | -0.91 0.41 -0.44 | -0.03 -0.01 0.01 | 0.65 0.00 | -2.24 -2.91", "Si1 | 0.10 -0.52 0.78 | -0.08 0.03 -0.06 | 0.07 0.00 | 3.25 3.21", "O1 | -0.29 0.11 2.22 | 0.01 -0.15 0.06 | 0.02 0.00 | -1.68 -1.68", "O2 | -0.25 -2.11 0.80 | 0.04 -0.03 0.03 | 0.01 0.00 | -1.67 -1.68", "O3 | 1.66 -0.34 0.33 | -0.03 -0.01 0.03 | 0.01 0.00 | -1.67 -1.68", "O4 | 1.77 -1.54 2.96 | 0.16 0.05 0.15 | 0.00 0.00 | -1.61 -1.61", "O5 | -0.80 2.67 -2.52 | -0.02 -0.01 0.06 | 0.00 0.00 | -1.68 -1.68", "O6 | -0.06 0.07 -3.28 | 0.03 0.08 -0.07 | 0.01 0.00 | -1.68 -1.69", "O7 | 1.61 1.60 -1.50 | 0.00 -0.05 -0.04 | 0.01 0.00 | -1.68 -1.69", "Si2 | -2.60 0.84 -0.07 | 0.04 -0.01 -0.03 | 0.09 0.00 | 3.24 3.20", "O8 | -2.62 2.05 1.03 | -0.12 0.02 -0.01 | 0.03 0.00 | -1.68 -1.69", "O9 | 3.79 -2.93 4.04 | 0.06 -0.13 0.01 | 0.00 0.00 | -1.69 -1.69"]}, "curves_in_HSE06": {"columns": "x | Q in u½Å | the cell's energy in eV above its own minimum, of Al_Si–C_O(-2) | of Al_Si–C_O(-3). Brackets mark a point that the curve leaves out, as one charge's electrons are changing their state there or before it, and a dash one that wasn't obtained.", "points": ["-1.90 | -4.58 | 2.596 | (6.198)", "-1.38 | -3.32 | 1.392 | 4.435", "-0.89 | -2.13 | 0.590 | 2.910", "-0.41 | -1.00 | 0.133 | 1.706", "0.00 | 0.00 | 0.000 | 0.883", "0.25 | 0.60 | 0.050 | 0.508", "0.50 | 1.21 | 0.205 | 0.231", "0.75 | 1.81 | 0.469 | 0.059", "1.00 | 2.41 | 0.849 | 0.000", "1.39 | 3.35 | 1.681 | 0.149", "1.78 | 4.28 | (2.732) | 0.611", "2.16 | 5.21 | (3.892) | 1.410", "2.56 | 6.17 | – | 2.610"]}, "host_crystal": {"primitive_cell_Å": ["4.9192 0.0000 0.0000", "-2.4596 4.2602 0.0000", "0.0000 0.0000 5.4160"], "supercell_matrix": [[-2, 1, 0], [-2, -3, 0], [2, 1, 2]], "nearest_image_Å": 13, "means_over_directions_in_r²SCAN": {"optical_permittivity": 2.4, "static_permittivity": 4.5, "mean_longitudinal_optical_phonon_meV": 124}, "masses_of_one_band_and_valley_in_HSE06": {"electron": {"density_of_states": 0.49, "harmonic_mean": 0.49}, "hole": {"density_of_states": 4.2, "harmonic_mean": 3.0}}}, "notes_on_the_results": {"notes_with_values_in_HSE06_unless_they_name_another_method": ["Al_Si–C_O(-2) is never the lowest charge if another defect of the same atoms counts at -3 (a negative U), by at least 0.07 eV: -1 and -3 are equal at 6.00 eV from the valence band's edge.", "This Al_Si–C_O(-3) lies 0.65 eV above the lowest that was found at that charge, which is no longer the defect as it's named. The level between the two charges' lowest states is at 5.93 eV from the valence band's edge.", "In the search for starts this pair at -2 and -3 lay above its separated parts at every Fermi level, so there it isn't bound, and would last only while they can't move.", "In HSE06, DD-r²SCAN, HISS and r²SCAN the charge correction of Al_Si–C_O(-3) is large or fits poorly, so the level is less sure.", "A level that involves a strongly relaxed state can depend on the cell. "]}, "run_times": ["HSE06 relaxation and search for lower electronic states in our DFT code, 4 runs (144 atoms): 18 to 27 s each on one H100.", "HSE06 in our DFT code: both charges' relaxations, the points of both curves, and the searches for lower electronic states (144 atoms): 166 s on one H100.", "HSE06 relaxation of the perfect supercell, and band edges in the primitive cell, in our DFT code (144 atoms): 15 s on one H200.", "HSE06 electron–phonon couplings with the band edges in our DFT code (144 atoms): 108 s on one H100.", "DD-r²SCAN in our DFT code: both charges' relaxations, the points of both curves, and the searches for lower electronic states (144 atoms): 203 s on one H100.", "DD-r²SCAN relaxation of the perfect supercell, and band edges in the primitive cell, in our DFT code (144 atoms): 14 s on one H200.", "HISS in our DFT code: both charges' relaxations, the points of both curves, and the searches for lower electronic states (144 atoms): 263 s on one H100.", "HISS relaxation of the perfect supercell, and band edges in the primitive cell, in our DFT code (144 atoms): 24 s on one H200.", "r²SCAN in our DFT code: both charges' relaxations, the points of both curves, and the searches for lower electronic states (144 atoms): 463 s on 32 vCPUs (Intel Xeon 6975P-C).", "r²SCAN relaxation of the perfect supercell, and band edges in the primitive cell, in our DFT code (144 atoms): 10 s on 32 vCPUs (AMD EPYC)."]}